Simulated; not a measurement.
{"formula": "TiO2", "space_group": "P4_2/mnm", "property": "a dopant's or impurity's charge states, levels and formation energy", "of": {"defect": "interstitial K"}, "series": ["Guests between the atoms in TiO2 (P4_2/mnm)", "K between the atoms in different crystals"], "results": {"r²SCAN": {"method": {"name": "r²SCAN supercell at one k-point, searched from several starting structures in PBEsol, corrected for its size, and set against HSE06's band edges, with the energies of the states that are stable or nearly so from a larger supercell of 192 atoms", "program": "VASP 6.6.1 for the supercells and the alignment of the band edges, and our DFT code for the host's permittivities, gap in HSE06 and competing phases, with our own scripts for the search, the relaxations and the size correction", "known_error": "As it's run here, against 10 measured levels of interstitials (all in Si or Ge), this method was 0.08 eV off on average, or 7% of the gap (18% at worst), where guessing mid-gap is 27% off. Any that it didn't find in the gap (2) count as at its edge. That passed our mark. The tests of the method as it's run here weren't blind: the calculation, and our rules for which values count, were refined after results on those cases had been seen, though nothing was fitted to them. Formation energies were checked only for 8 interstitial 3d metals in Si, and were 0.43 eV (16%) from measured ones on average, and mostly too low.", "formation_energies": "They are VASP's, all lowered by 0.29 eV, which is our DFT code's difference from it on single points at a charge of +1, each with its own elements. That is because VASP's PAW files here are lighter."}, "values": {"host_band_gap_in_HSE06_eV": 3.38, "stable_charges": [1, 0], "further_charges_may_be_stable": true, "transition_levels": [{"charges": "+1/0", "rests_on": "the carrier's orbital in the distorted cell without it, which avoids self-interaction", "above_valence_band_eV": 3.18, "below_conduction_band_eV": 0.2, "kind": "electron localised at the defect"}], "formation_energy_with_fermi_level_at_valence_band_top_eV": {"+1": 2.13, "0": 5.31}, "formation_energy_with_fermi_level_in_mid_gap_eV": 3.82, "growth_for_these_energies": {"favours_the_defect": "most", "chemical_potentials_from_elements_at_0_K_eV": {"K": -1.8}, "in_equilibrium_with": ["solid K₂Ti₆O₁₃ from the Materials Project", "solid Ti₉O₁₇ from the Materials Project"]}, "unpaired_electrons": {"+1": 0, "0": 1}, "capture_of_a_carrier": {"charge_before": 0, "captures": "hole", "zero_phonon_line_eV": 3.18, "relaxation_energy_eV": 0.69, "mean_phonon_energy_meV": 80, "huang_rhys_factor": 8.6, "classical_barrier_to_nonradiative_capture_eV": 2.26, "emission_peak_if_radiative_eV": 2.49, "emission_width_at_300_K_eV": 0.58}}, "bader_charges": {"method": "Bader's partition of r²SCAN's density in our DFT code, on VASP's structures and spins, in units of e. They are usually much smaller than formal charges.", "by_the_cell's_charge": {"+1": {"guest": 0.78, "nearest_neighbours": [{"element": "O", "count": 6, "mean_charge": -1.15, "in_the_perfect_crystal": -1.19}]}}}, "second_code": {"method": "Our DFT code repeated the stable states in r²SCAN as single points on VASP's structures and spins, with its own PAW files and its own energies of the elements. It then searched each for a lower electronic state, with the spin free and the atoms held. The structures, the band edges, any change in a larger supercell and any hydrogen-like estimate are taken from the first calculation, so those aren't checked. For a localised carrier only the closed shell at its structure was repeated, since its energy is taken from that.", "levels_above_valence_band": {"(+1/0)": {"VASP_eV": 3.18, "dft_eV": 3.2, "difference_as_percent_of_the_gap": 0.6}}, "formation_energy_from_the_elements_in_mid_gap": {"dft_eV": 2.02, "difference_as_percent": -12.6}, "search_by_charge": {"+1": "It found no state more than 0.05 eV lower."}}}, "HSE06": {"method": {"name": "HSE06 supercell at one k-point, with the atoms relaxed from where r²SCAN left them after a search in PBEsol, and corrected for its size, with r²SCAN's changes of energy in a larger supercell of 192 atoms", "program": "Our DFT code, after the semilocal runs in VASP 6.6.1, with our own scripts for the search, the relaxations and the size correction", "known_error": "As it's run here, against 9 measured levels of interstitials (all in Si or Ge), this method was 0.13 eV off on average, or 12% of the gap (28% at worst), where guessing mid-gap is 26% off. Any that it didn't find in the gap (2) count as at its edge. That missed our pass mark, since it lacked over a fifth of the levels. It gave no value for 1 more. The tests of the method as it's run here weren't blind: the calculation, and our rules for which values count, were refined after results on those cases had been seen, though nothing was fitted to them."}, "values": {"host_band_gap_eV": 3.42, "stable_charges": [1, 0], "further_charges_may_be_stable": true, "transition_levels": [{"charges": "+1/0", "above_valence_band_eV": 3.14, "below_conduction_band_eV": 0.28}], "capture_of_a_carrier": {"charge_before": 0, "captures": "hole", "zero_phonon_line_eV": 3.14, "relaxation_energy_eV": 0.87, "mean_phonon_energy_meV": 80, "huang_rhys_factor": 10.9, "classical_barrier_to_nonradiative_capture_eV": 1.47, "emission_peak_if_radiative_eV": 2.27, "emission_width_at_300_K_eV": 0.65}}}, "DD-RSH-CAM": {"method": {"name": "DD-RSH-CAM supercell at one k-point, with the atoms relaxed from where r²SCAN left them after a search in PBEsol, and corrected for its size, with r²SCAN's changes of energy in a larger supercell of 192 atoms", "program": "Our DFT code, after the semilocal runs in VASP 6.6.1, with our own scripts for the search, the relaxations and the size correction", "known_error": "As it's run here, against 9 measured levels of interstitials (all in Si or Ge), this method was 0.23 eV off on average, or 20% of the gap (54% at worst), and mostly too high, where guessing mid-gap is 26% off. Any that it didn't find in the gap (2) count as at its edge. That missed our pass mark, since it lacked over a fifth of the levels. It gave no value for 1 more. The tests of the method as it's run here weren't blind: the calculation, and our rules for which values count, were refined after results on those cases had been seen, though nothing was fitted to them."}, "values": {"host_band_gap_eV": 4.12, "stable_charges": [1, 0], "further_charges_may_be_stable": true, "transition_levels": [{"charges": "+1/0", "above_valence_band_eV": 3.39, "below_conduction_band_eV": 0.73}], "capture_of_a_carrier": {"charge_before": 0, "captures": "hole", "zero_phonon_line_eV": 3.39, "relaxation_energy_eV": 1.0, "mean_phonon_energy_meV": 80, "huang_rhys_factor": 12.5, "classical_barrier_to_nonradiative_capture_eV": 1.41, "emission_peak_if_radiative_eV": 2.38, "emission_width_at_300_K_eV": 0.7}}}}, "formation_energy_from_the_elements_in_mid_gap": {"about": "The guest comes from its element at 0 K, and any atom that it replaces returns to its own, so no compound limits their chemical potentials. The Fermi level is in the middle of HSE06's gap, and each method has its own lowest charge there. The elements have r²SCAN's structures and magnetic orders in each method, but for weak moments and moves worth under 0.05 eV, and any change that r²SCAN found in a larger supercell is added in each. Unless it's noted otherwise, the r²SCAN and rev-vdW-DF2 values are VASP's, shifted by our DFT code's difference from it on single points in r²SCAN. The HSE06 value comes from the same code and supercells as its levels, with no dispersion forces. The rev-vdW-DF2 value comes from single points in VASP on r²SCAN's structures and spins, at each charge within 0.5 eV of the lowest in r²SCAN. HSE06's and rev-vdW-DF2's formation energies haven't been checked against measurements. The shift of VASP's values is 0.29 eV downwards.", "r²SCAN": {"program": "VASP, shifted towards our DFT code", "charge": 1, "energy_eV": 2.02}, "HSE06": {"program": "our DFT code", "charge": 1, "energy_eV": 2.11, "by_charge_with_fermi_level_at_valence_band_top_eV": {"+1": 0.4, "0": 3.54}}, "rev-vdW-DF2": {"program": "VASP, shifted towards our DFT code", "charge": 1, "energy_eV": 1.73}, "agreement": {"on_the_sign": "they agree", "spread_eV": 0.38, "spread_as_percent_of_the_mean_size": 19}}, "explaining_quantities": {"about": "These are for the first supercell, and the charges that came out stable, except those whose energy is only an estimate. Each functional relaxes from the last one's structure, and stops once it's predicted to gain under 8 meV more (16 in r²SCAN, after its first step), so distances may be a few hundredths of an Å off its own minimum, or still the last one's. One k-point can split bonds that should be equal, by as much as 6% for a soft centre in a narrow gap, and so a splitting of that size doesn't show a real distortion. A guest's move off its site may be false too. Orbitals are Kohn–Sham ones at the supercell's one k-point, which misses the band edges, and count from that functional's own valence-band top with no correction for the cell's charge, so they aren't transition levels. The nearest atoms needn't all be bonded.", "host_band_edges_on_r²SCAN's_structure_with_the_mean_potentials_aligned": {"r²SCAN": {"valence_band_top_eV": 0.0, "conduction_band_bottom_eV": 2.19}, "HSE06": {"valence_band_top_eV": -0.63, "conduction_band_bottom_eV": 2.75}}, "r²SCAN": {"moments_and_shares": "within VASP's atomic spheres", "by_charge": {"+1": {"nearest_atoms_Å": {"O": [2.27, 2.28, 2.29, 2.57, 2.68, 2.68]}, "largest_move_of_a_host_atom_Å": 1.94, "the_cell's_moment_μB": 0, "highest_filled_orbital": {"eV": -0.21, "percent_on_the_guest": 0}, "lowest_empty_orbital": {"eV": 2.42, "percent_on_the_guest": 0}}, "0": {"nearest_atoms_Å": {"O": [2.28, 2.28, 2.3, 2.57, 2.67, 2.69]}, "largest_move_of_a_host_atom_Å": 1.94, "percent_of_the_trapped_carrier_on_the_guest": 0}}}, "HSE06": {"moments_and_shares": "Hirshfeld's and Voronoi's, in our DFT code", "by_charge": {"+1": {"nearest_atoms_Å": {"O": [2.27, 2.28, 2.29, 2.57, 2.67, 2.68]}, "largest_move_of_a_host_atom_Å": 1.93, "the_cell's_moment_μB": 0, "highest_filled_orbital": {"eV": -0.25, "percent_on_the_guest": 0}, "lowest_empty_orbital": {"eV": 3.66, "percent_on_the_guest": 0}}, "0": {"nearest_atoms_Å": {"O": [2.28, 2.29, 2.31, 2.57, 2.67, 2.68]}, "largest_move_of_a_host_atom_Å": 1.94, "the_cell's_moment_μB": 1, "moment_on_the_guest_μB": 0.0, "highest_filled_orbital": {"eV": 2.01, "percent_on_the_guest": 0}, "lowest_empty_orbital": {"eV": 3.61, "percent_on_the_guest": 0}}}}, "DD-RSH-CAM": {"moments_and_shares": "Hirshfeld's and Voronoi's, in our DFT code", "by_charge": {"+1": {"nearest_atoms_Å": {"O": [2.28, 2.28, 2.29, 2.57, 2.67, 2.67]}, "largest_move_of_a_host_atom_Å": 1.93, "the_cell's_moment_μB": 0, "highest_filled_orbital": {"eV": -0.25, "percent_on_the_guest": 0}, "lowest_empty_orbital": {"eV": 4.35, "percent_on_the_guest": 0}}, "0": {"nearest_atoms_Å": {"O": [2.28, 2.28, 2.3, 2.57, 2.67, 2.68]}, "largest_move_of_a_host_atom_Å": 1.94, "the_cell's_moment_μB": 1, "moment_on_the_guest_μB": 0.0, "highest_filled_orbital": {"eV": 1.63, "percent_on_the_guest": 0}, "lowest_empty_orbital": {"eV": 4.26, "percent_on_the_guest": 0}}}}}, "structure": {"host": {"relaxed_in": "r²SCAN", "relaxed_by": "our DFT code", "cell": {"a": 4.596, "c": 2.953}, "sites": [["Ti", "2a", 0, 0, 0], ["O", "4f", 0.3046, 0.3046, 0]], "starting_structure": "a measured one from the Crystallography Open Database"}, "defect_in_r²SCAN": {"supercell_vectors_Å": [[9.193, 0.0, -2.953], [0.0, 4.596, -8.859], [4.596, 9.193, 0.0]], "the_16_nearest_atoms_from_the_guest_by_charge_Å": {"+1": [["O", -1.21, -0.1, -1.92], ["O", 2.27, 0.1, -0.02], ["O", -1.28, -0.16, 1.89], ["O", -1.55, 2.06, 0.01], ["O", 0.73, -2.13, 1.44], ["O", 0.72, -2.13, -1.46], ["O", 0.73, 2.44, 1.43], ["O", 0.72, 2.46, -1.45], ["O", -1.75, -2.39, -0.01], ["Ti", -0.04, -3.01, -0.01], ["Ti", 2.32, 1.27, 1.53], ["Ti", 2.32, 1.31, -1.54], ["Ti", -0.14, -1.12, 2.92], ["Ti", -2.47, 1.2, -1.52], ["Ti", -2.52, 1.14, 1.49], ["O", 1.32, 0.26, 2.87]], "0": [["O", -1.2, -0.09, -1.93], ["O", 2.28, 0.1, -0.06], ["O", -1.33, -0.18, 1.87], ["O", -1.55, 2.05, -0.01], ["O", 0.71, -2.15, 1.42], ["O", 0.72, -2.13, -1.48], ["O", 0.72, 2.46, 1.4], ["O", 0.71, 2.45, -1.47], ["O", -1.76, -2.39, -0.03], ["Ti", -0.06, -3.02, -0.04], ["Ti", 2.31, 1.26, 1.55], ["O", 1.25, 0.22, 2.78], ["Ti", 2.32, 1.31, -1.55], ["Ti", -0.16, -1.11, 2.9], ["Ti", -2.53, 1.13, 1.45], ["Ti", -2.46, 1.22, -1.55]]}}}, "notes": {"on all the methods": ["Charges from +1 to −1 were calculated, in a supercell of 78 atoms whose images lie 9.7 Å apart. There, at one mean-value k-point, away from Γ, VASP relaxed 20 defect structures with PBEsol, and then, with r²SCAN, the best at each charge that the defect held. A relaxation stops, often at its first step in the second functional, once it is predicted to gain under 4 meV more in the first or 8 meV in the second (16 after its first step), and that gain is counted. One that runs out of steps may have up to 50 meV left. The size correction (after Kumagai and Oba) uses a static permittivity of over 200. Of the structures in PBEsol, 12 began from random places, at a charge of +1. Where PBEsol left other forms near the best there, the lowest few were relaxed in r²SCAN too. That stage found no clearly lower state that is counted.", "Only its likeliest places and some random ones were calculated, so a lower one may have been missed.", "A guest that takes a host atom's site, and leaves that atom between the others, can count as this defect too, but the search often misses such forms. The values aren't compared with those of the two as separate defects, which may cost less.", "Only the nearest neighbours are listed, so longer bonds may be left out.", "Every value leaves out spin–orbit coupling, which in r²SCAN hardly changes the host's gap.", "The host was relaxed with its symmetry kept. On a coarser k-mesh that both codes took, VASP's gap with the supercell's PAW files differs from our DFT code's in HSE06 by −0.077 eV (−2.3%), and in DD-RSH-CAM by −0.083 eV (−2.1%). The conduction-band bottom is set by our DFT code's gap, so depths below it from VASP's cells would change by as much against VASP's own.", "DD-RSH-CAM's share of exact exchange comes from the electronic permittivity in r²SCAN, and wasn't made self-consistent. Fitted to the screening in the random-phase approximation on r²SCAN's bands, its inverse range is 1.44 Å⁻¹.", "The search can still miss a lower structure. In 91 settled defects of a random sample, twelve further random starting structures at each charge that they held lowered the least energy at some Fermi level by over 0.1 eV in 11, in r²SCAN's first supercell. The median of those falls was 0.4 eV (17% of the gap), and the largest 1.9 eV. Counting unstable charges too, 27 of 424 states fell by over 0.1 eV. This record's values include no such further random structures.", "To scale any error here, 0.1 eV is 3% of this crystal's gap in HSE06. The tests and other runs of ours that the methods' notes cite mostly used earlier builds of the programs."], "on r²SCAN": ["Aligned by the mean electrostatic potential, HSE06's valence-band top lies 0.63 eV below r²SCAN's, and its conduction-band bottom 0.56 eV above r²SCAN's, whose gap is 2.19 eV with the supercell's settings. Unless it is said below, a deep level stays put while those edges move, so its depth changes by that edge's shift.", "With r²SCAN, VASP also relaxed the states that are stable or nearly so in a larger supercell, of 192 atoms whose images lie 13.0 Å apart, and corrected them likewise. That changed their energies by +0.19 eV at +1 and +0.27 eV at 0 with the electron trapped. The results include those changes, while the structures and the relaxation that follows a capture are the first cell's. Any other charge takes the change of the nearest one that was repeated without a trapped carrier. Counting from the valence-band top, the first cell alone gave (+1/0) at 3.10 eV. A still larger cell might move the formation energy by up to as much again, either way.", "At the level (+1/0) the electron is localised on a single Ti (one with 6 O neighbours). Its energy is taken from the orbital that it fills, in the distorted cell with that orbital empty, since r²SCAN would spread it out, and moves with the conduction-band bottom from r²SCAN to HSE06. It isn't known whether the defect can turn negative, since no starting structure put a second electron into the first one's distortion.", "At a charge of +1, it has 6 O at 2.27 to 2.68 Å, and one Ti atom has moved 1.9 Å away from it. At a charge of 0 the defect has the localised electron. 57% of its orbital is on one Ti, with 18% on another Ti nearby. The first Ti's 6 bonds to O, of 1.90 to 2.03 Å, change by between −0.02 and +0.09 Å.", "From its element at 0 K, whatever else that would form, it costs 1.80 eV less.", "At a charge of 0 the defect can capture a hole from the valence-band top, which frees 3.18 eV. The atoms then move, by 1.3 amu^½ Å in mass-weighted distance, and give 0.69 eV to phonons, so the emission peaks at 2.49 eV. Of that relaxation, 0.27 eV is the correction for the cell's size, mostly for the ions' polarisation beyond it. The motion and its forces are only those within the cell. By the forces that set off that motion, the phonons' mean energy is 80 meV, and so the Huang–Rhys factor is 8.6. That makes the band 0.55 eV wide at half its height in the cold, and 0.58 eV at 300 K. The two states' parabolas cross 2.3 eV up, which is the classical barrier to capture without light. Any error in HSE06's gap passes into these energies. Stiff modes rule the phonons' mean energy, so the Huang–Rhys factor is a lower bound. In our tests of an earlier version of this method in GaN, emission peaks were 0.15 to 0.9 eV too low, or 4 to 26% of its gap.", "O₂ is taken as no richer than at 1000 K and 1 bar, and all else is at 0 K.", "In such a compound of Ti, HSE06's gap may be too wide as well as too narrow, and the levels' depths err with it. The edges' error also passes into the formation energies of charged states, and of those with a shallow or localised carrier.", "The chemical potentials rest on energies at 0 K in r²SCAN, by our DFT code, of the elements, the host and any competing phases, each relaxed within its symmetry and searched for lower magnetic states in small cells. Those phases were picked from lists of known and predicted crystals by earlier calculations and learned potentials' estimates, so one may have been missed. Unmeasured cells that seem to be only the host with a little of the guest weren't counted.", "By these energies, which may misrank them, this crystal lies at least 14 meV per atom above another form of its formula. Competing phases that are at least four fifths that formula were raised by as much for that part of their atoms, or that difference would count many times over."], "on HSE06": ["Our DFT code then relaxed the perfect cell and two of the defect's structures in HSE06, on the same lattice. The perfect cell's atoms moved by up to 0.02 Å, which gained 0.06 eV, and the defect's structures were given the same moves beforehand. The valence-band top and the gap of 3.42 eV are HSE06's by our DFT code for the crystal's own cell, whose atoms were relaxed likewise, but on a k-mesh and with its symmetry kept. That widened the gap by 0.04 eV.", "At each structure's end our DFT code searched for a lower electronic state, with the net spin free. The atoms were held in that search, so it can miss a state that is lower only once they have moved. For the states that count it found none more than 0.03 eV lower.", "With r²SCAN, VASP also relaxed the states that are stable or nearly so in a larger supercell, of 192 atoms whose images lie 13.0 Å apart, and corrected them likewise. That changed their energies by +0.19 eV at +1 and +0.27 eV at 0. HSE06 wasn't run in that cell, and its energies at those charges are given the same changes. Any other charge takes the change of the nearest one that was repeated without a trapped carrier. Where its own electron is spread and not trapped, that state takes the change of the one without it.", "As the Fermi level rises through the gap, the defect's charge goes from +1 to 0. (+1/0) lies 3.14 eV above the valence-band top and 0.28 eV below the conduction-band bottom. No negative state was found to be stable in the gap (but no starting structure put a second electron into the first one's distortion).", "Counting from the valence-band top, the study from r²SCAN's energies, in HSE06's gap of 3.38 eV on r²SCAN's structure, has (+1/0) at 3.18 eV. That study's energy at a charge of 0 isn't plain r²SCAN's, whose self-interaction tends to spread a carrier. The trapped electron's energy is taken from its orbital, as calculated in the same structure without that carrier.", "At a charge of +1, it has 6 O at 2.27 to 2.68 Å, and one Ti atom has moved 1.9 Å away from it. At a charge of 0, with one unpaired electron and 71% of the atoms' spin on one Ti, it has 6 O at 2.28 to 2.68 Å, and one Ti atom has moved 1.9 Å away from it.", "The defect's own relaxation in HSE06 gained 0.13 eV at +1 and 0.16 eV at 0.", "At a charge of 0 the defect can capture a hole from the valence-band top, which frees 3.14 eV. The atoms then move, by 1.5 amu^½ Å in mass-weighted distance, and give 0.87 eV to phonons, so the emission peaks at 2.27 eV. Of that relaxation, 0.18 eV is the correction for the cell's size, mostly for the ions' polarisation beyond it. The motion and its forces are only those within the cell. By the forces that set off that motion, the phonons' mean energy is 80 meV, and so the Huang–Rhys factor is 11. That makes the band 0.62 eV wide at half its height in the cold, and 0.65 eV at 300 K. The two states' parabolas cross 1.5 eV up, which is the classical barrier to capture without light. Any error in HSE06's gap passes into these energies. Stiff modes rule the phonons' mean energy, so the Huang–Rhys factor is a lower bound. This hybrid's light, as it's calculated here, wasn't checked against measurement.", "In such a compound of Ti, HSE06's gap may be too wide as well as too narrow, and the levels' depths err with it."], "on DD-RSH-CAM": ["Our DFT code then relaxed the perfect cell and two of the defect's structures in DD-RSH-CAM, on the same lattice. The perfect cell's atoms moved by up to 0.02 Å, which gained 0.12 eV, and the defect's structures were given the same moves beforehand. The valence-band top and the gap of 4.12 eV are DD-RSH-CAM's by our DFT code for the crystal's own cell, whose atoms were relaxed likewise, but on a k-mesh and with its symmetry kept. That widened the gap by 0.07 eV. DD-RSH-CAM's share of exact exchange falls from 100% at short range to 14% at long range, which is the inverse of the crystal's electronic permittivity, and is half way between at 0.3 Å. Where a band edge is made of d levels whose shell isn't full, DD-RSH-CAM's gap can be far too wide: by 1 to 3 eV in the monoxides from MnO to NiO (Liu et al., 2020, J. Phys.: Condens. Matter 32, 015502). In our tests it is 0.7 eV too wide in TiO₂, whose shell is empty, and in LiCoO₂, whose cobalt has no moment, it is 6.5 eV where HSE06 gives 4.2.", "At each structure's end our DFT code searched for a lower electronic state, with the net spin free. The atoms were held in that search, so it can miss a state that is lower only once they have moved. For the states that count it found none more than 0.03 eV lower.", "With r²SCAN, VASP also relaxed the states that are stable or nearly so in a larger supercell, of 192 atoms whose images lie 13.0 Å apart, and corrected them likewise. That changed their energies by +0.19 eV at +1 and +0.27 eV at 0. DD-RSH-CAM wasn't run in that cell, and its energies at those charges are given the same changes. Any other charge takes the change of the nearest one that was repeated without a trapped carrier. Where its own electron is spread and not trapped, that state takes the change of the one without it.", "As the Fermi level rises through the gap, the defect's charge goes from +1 to 0. (+1/0) lies 3.39 eV above the valence-band top and 0.73 eV below the conduction-band bottom. No negative state was found to be stable in the gap (but no starting structure put a second electron into the first one's distortion).", "Counting from the valence-band top, the study from r²SCAN's energies, in HSE06's gap of 3.4 eV, has (+1/0) at 3.18 eV. That puts (+1/0) 0.20 eV below HSE06's conduction-band bottom. That study's energy at a charge of 0 isn't plain r²SCAN's, whose self-interaction tends to spread a carrier. The trapped electron's energy is taken from its orbital, as calculated in the same structure without that carrier.", "At a charge of +1, it has 6 O at 2.28 to 2.67 Å, and one Ti atom has moved 1.9 Å away from it. At a charge of 0, with one unpaired electron and 80% of the atoms' spin on one Ti, it has 6 O at 2.28 to 2.68 Å, and one Ti atom has moved 1.9 Å away from it.", "The defect's own relaxation in DD-RSH-CAM gained 0.23 eV at +1 and 0.34 eV at 0.", "At a charge of 0 the defect can capture a hole from the valence-band top, which frees 3.39 eV. The atoms then move, by 1.5 amu^½ Å in mass-weighted distance, and give 1.00 eV to phonons, so the emission peaks at 2.38 eV. Of that relaxation, 0.17 eV is the correction for the cell's size, mostly for the ions' polarisation beyond it. The motion and its forces are only those within the cell. By the forces that set off that motion, the phonons' mean energy is 80 meV, and so the Huang–Rhys factor is 12. That makes the band 0.67 eV wide at half its height in the cold, and 0.70 eV at 300 K. The two states' parabolas cross 1.4 eV up, which is the classical barrier to capture without light. Any error in DD-RSH-CAM's gap passes into these energies. Stiff modes rule the phonons' mean energy, so the Huang–Rhys factor is a lower bound. This hybrid's light, as it's calculated here, wasn't checked against measurement."]}, "run_times": ["HSE06 single point, with a search for lower states, in our DFT code (78 atoms): 280 s on 8 vCPUs (AMD EPYC).", "HSE06 relaxation, with a search for lower states, in our DFT code (78 atoms): 139 s on 8 vCPUs (AMD EPYC).", "HSE06 band edges of the host in our DFT code (6 atoms): 11 s on 16 vCPUs (AMD EPYC).", "HSE06 relaxation of the host's own cell in our DFT code (6 atoms): 34 s on 8 vCPUs (Intel Xeon).", "HSE06 band edges of the host in our DFT code (6 atoms): 11 s on 8 vCPUs (AMD EPYC).", "HSE06 relaxation, with a search for lower states, in our DFT code, 2 runs (79 atoms): 18 to 33 s each on one H200.", "DD-RSH-CAM single point, with a search for lower states, in our DFT code (78 atoms): 417 s on 8 vCPUs (AMD EPYC).", "DD-RSH-CAM relaxation, with a search for lower states, in our DFT code (78 atoms): 310 s on 8 vCPUs (AMD EPYC).", "DD-RSH-CAM band edges of the host in our DFT code (6 atoms): 13 s on 16 vCPUs (AMD EPYC).", "DD-RSH-CAM relaxation of the host's own cell in our DFT code (6 atoms): 21 s on 8 vCPUs (AMD EPYC).", "DD-RSH-CAM band edges of the host in our DFT code (6 atoms): 43 s on 8 vCPUs (Intel Xeon).", "DD-RSH-CAM relaxation, with a search for lower states, in our DFT code, 2 runs (79 atoms): 29 to 50 s each on one H200.", "HSE06 single point, with a search for lower states, in our DFT code (79 atoms): 9 s on one H200.", "DD-RSH-CAM single point, with a search for lower states, in our DFT code (79 atoms): 11 s on one H200.", "HSE06 single point of a reference in our DFT code (1 atoms): 16 s on 8 vCPUs (AMD EPYC).", "r²SCAN single point, with a search for lower states, in our DFT code, 3 runs (78 to 79 atoms): 35 to 69 s each on 8 vCPUs (AMD EPYC, Intel Xeon).", "r²SCAN single point of a reference in our DFT code (1 atoms): 4 s on 8 vCPUs (AMD EPYC)."]}